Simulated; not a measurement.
{"formula": "GdAsTe", "space_group": "Pnma", "property": "magnetic ordering temperature, exchange couplings and magnons", "method": {"name": "r²SCAN+rVV10 fit to collinear orders' energies, with a classical Monte Carlo", "program": "The DFT code and UppASD 6.0.2", "known_error": "Our tests had too few crystals with such spins to give its error."}, "notes": ["The couplings are from the energies of collinear orders, with the relaxed crystal held. 21 runs were made, in cells of up to 24 atoms. The k-meshes have 30 to 60 points.", "The Curie–Weiss temperature is much rougher than an ordering temperature, and can have the wrong sign where couplings compete.", "With the same couplings, quantum spins S would have mean-field and Curie–Weiss temperatures (S + 1)/S times as large as these classical ones.", "The model leaves out the spins' dipolar energy, which matters where they order at a few kelvin.", "The values leave out spin–orbit coupling.", "The remaining notes are on the crystal's structure and ground state.", "r²SCAN+rVV10 can choose the wrong magnetic order, or give one to a crystal that really has none."], "caution": "Some of these results are doubtful; see the notes after them.", "values": {"neel_temperature_K": null}, "structure": {"cell": {"a": 7.58, "b": 4.061, "c": 9.965}, "sites": [["Gd", "4c", 0.2296, 0.25, 0.1582], ["As", "4c", 0.0948, 0.25, 0.4609], ["Te", "4c", 0.0862, 0.25, 0.8511]], "relaxed_in": "r²SCAN+rVV10", "starting_structure": "a measured one from the Crystallography Open Database"}, "ground_state": {"method": "r²SCAN+rVV10", "program": "dft", "energy_above_hull_meV_per_atom": 0, "magnetic_order": "antiferromagnetic"}, "notes_on_the_results": {"notes": ["The fit is too poor for any of the figures below to be given as a value. Such a misfit comes from couplings of more than two spins, from orbitals that are filled differently in different orders, or from longer couplings than could be fitted.", "They are fitted to E = −Σ J e·e over pairs of unit vectors, so a positive J favours parallel spins. There are 7 couplings, out to 7.6 Å, which take in those of longer bonds. Of the couplings, 3 are too small to tell from none, and taken as none. The model lacks a coupling between spins two steps apart along a row of neighbours, at 8.1 Å, which no order in a merely doubled cell can show. The fit misses the energies by 0.45 meV per spin, where those energies span 6.3 meV per spin. The spins are Gd 7.0 μB, by the orders' net moments.", "The chief couplings in meV, each with the first atom's number of such neighbours and how their spins lie: Gd–Gd +0.37 (2 at 5.12 Å, opposed), +0.29 (4 at 5.39 Å, parallel), −1.49 (2 at 5.56 Å, opposed), −0.79 (4 at 5.85 Å, opposed).", "All of one atom's couplings add up to: Gd +6.57 meV. In such a sum each counts as positive where it favours this order. In the model, parallel spins lie 5.4 meV per spin above this order, with the structure held.", "In the model this order is stable against every small turn, so no spiral, canting or other order lies lower.", "In a classical Monte Carlo (UppASD) it orders at 18 K, against 25 K in mean field. The Curie–Weiss temperature is −16 K for these classical spins.", "Magnons, by UppASD's linear spin-wave theory without anisotropy: their band is 2.2 meV wide, and long waves travel at 0.82 km/s in the fastest direction and 0.44 in the slowest.", "The remaining notes are on the crystal's structure and ground state.", "In r²SCAN+rVV10, a gap as narrow as this crystal's is often half the real one, or less."]}, "run_times": {"this_property": ["r²SCAN+rVV10 single point, 3 runs (12 atoms, 60 k-points, spin-polarised): 27 to 41 s each on 4 vCPUs (AMD EPYC), summing to 1.8 min.", "r²SCAN+rVV10 single point, 18 runs (spin-polarised): from 11 s (12 atoms, 60 k-points) to 25 s (24 atoms, 36 k-points) on 16 vCPUs (AMD EPYC), summing to 5.6 min.", "UppASD, classical Heisenberg Monte Carlo temperature scan with the model's ground state and spin waves (4 spins and 24 couplings per cell, supercells of some thousands of spins): 15 s on 16 vCPUs (Intel Xeon).", "Together these used 1.7 vCPU-hours."]}}